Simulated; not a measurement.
{"formula": "Dy2O3", "space_group": "Ia-3", "property": "relaxed structure and ground state", "method": {"name": "LDA", "program": "our DFT code", "in_general": "The crystal is relaxed with density functional theory in our DFT code, a plane-wave PAW code, using LDA, the local density approximation, with spin. DFT starts from a learned potential's guess (PET-MAD or PET-OMat) where that lies near the starting structure, and from the starting structure too where the guess goes far. A few collinear magnetic orders are tried wherever a moment survives, and the relaxation keeps the starting symmetry unless such an order lowers it. All this is at 0 K, for perfectly ordered crystals, without zero-point energy, spin–orbit coupling, a Hubbard U or long-range dispersion forces.", "caveats": ["Holding 4f in the core can leave false steps in formation energy against La and Lu, which keep it in the valence. We haven't measured them in LDA. A frozen 4f shell overstates the lanthanides' contraction. In our r²SCAN tests against measured cells, insulators' volumes were typically 2% too large with Pr or Nd and 1 to 2% too small with Dy to Tm, against 0.5% too large with Y, La or Lu.", "Its PAW files were made for PBE, and in tests two programs' LDA formation energies typically differed by 0.01 eV per atom, and by 0.02 in oxides.", "Our PAW files hold the 4f electrons of Dy in the core, as those of a trivalent ion, so its 4f moments and levels are left out unless a method treats that shell by name."]}, "notes": ["Dy is calculated as trivalent, with its 4f electrons held in the core, so their moment and levels are left out. Its PAW file is pslibrary's, regenerated by Quantum ESPRESSO 7.5's atomic code with an added f projector that was set by agreement with VASP.", "Holding 4f in the core can leave false steps in formation energy against La and Lu, which keep it in the valence. We haven't measured them in LDA. A frozen 4f shell overstates the lanthanides' contraction. In our r²SCAN tests against measured cells, insulators' volumes were typically 2% too large with Pr or Nd and 1 to 2% too small with Dy to Tm, against 0.5% too large with Y, La or Lu."], "structure": {"cell": {"a": 10.449}, "sites": [["Dy", "8a", 0, 0, 0], ["Dy", "24d", 0.2824, 0, 0.25], ["O", "48e", 0.099, 0.1409, 0.6293]], "relaxed_in": "LDA", "starting_structure": "a calculated one from the Materials Project", "before_relaxation": {"space_group": "Ia-3", "cell": {"a": 10.665}, "sites": [["Dy", "8a", 0, 0, 0], ["Dy", "24d", 0.2821, 0, 0.25], ["O", "48e", 0.0989, 0.1411, 0.6293]]}}, "values": {"volume_Å3_per_atom": 14.26, "density_g_per_cm3": 8.69, "formation_energy_eV_per_atom": -3.932, "band_gap_eV": 3.98, "least_direct_gap_eV": 4.0, "magnetic_order_without_4f_moments": "none"}, "notes_on_the_results": {"notes": ["Relaxed Dy₂O₃: space group Ia-3, 40 atoms in the primitive cell, 14.26 Å³ per atom, 8.69 g/cm³", "Neighbours: Dy1 has 6 O at 2.25 Å [DyO₆ octahedron, angles 79 to 101°]. Dy2 has 6 O (2 at 2.22, 2 at 2.23 and 2 at 2.30 Å). O has 4 Dy at 2.22 to 2.30 Å. The shortest Dy–Dy distance is 3.46 Å.", "Formation energy: −3.932 eV per atom, from hcp Dy (space group P6_3/mmc) and O₂ molecules.", "Magnetism: no moments survive from a start with parallel spins. Dy's 4f moment is left out, since its 4f electrons are held in the core.", "Band gap (LDA): 3.98 eV, indirect, from a point near k = (0.4, 0, 0) to Γ. At their nearest, the two edges' k-points lie 0.24 Å⁻¹ apart. The least direct gap is 4.00 eV, at Γ. Here k is in the reciprocal axes of the conventional cell."]}, "run_times": {"this_calculation": ["The learned potential PET-OMat, first guess at the structure, which DFT may not use (40 atoms): 10 s on 4 vCPUs (Intel Xeon).", "Our DFT code, LDA single point, 2 runs (40 atoms): 10 s (4×4×4 k-mesh) and 18 s (3×3×3 k-mesh, spin-polarised) on 4 vCPUs (AMD EPYC).", "Our DFT code, LDA relaxation (40 atoms, 3×3×3 k-mesh, 5 steps): 14 s on 16 vCPUs (AMD EPYC).", "Our DFT code, LDA single point with band energies (40 atoms, 3×3×3 k-mesh, bands at 26 k-points): 9 s on 16 vCPUs (AMD EPYC).", "Our DFT code, LDA single point with band energies (40 atoms, 3×3×3 k-mesh, bands at 12 k-points): 20 s on 4 vCPUs (AMD EPYC).", "Together these used 10 vCPU-minutes."]}}